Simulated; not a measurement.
{"material": "Ca₅Ag₃ on O-terminated diamond(001)", "family": "contacts to diamond", "design": {"semiconductor": "diamond", "face": "(001)", "contact": "Ca5Ag3", "termination": "O"}, "name": "Ca₅Ag₃ on O-terminated diamond(001)", "semiconductor": "diamond", "semiconductor_face": "(001)", "contact": "Ca5Ag3", "contact_structure": "relaxed from COD 1509954", "contact_space_group": "I4/mcm", "spin": "none, so any magnetic order is left out", "terminating_element": "O", "segregated_element": null, "method": "Periodic cells of alternating semiconductor and contact, each with two interfaces and its own orientation of the contact, which takes the strain. The learned potential PET-MAD chose each cell's endings and arrangement. Our DFT code then relaxed all but the semiconductor's middle in r²SCAN (PAW, 480 eV). A barrier joins r²SCAN's Fermi level to the bulk's HSE06 band edges through the electrostatic potential in that middle, with spin–orbit coupling in the valence edge. It and the interface energy are means of the cell's two interfaces. The interface energy is against the bulk semiconductor and the strained contact, whose strain energy is the learned potential's, at the chemical potentials given, which are in the middle of any range that is left free, and against the pure element for any added atoms. That with no reservoir has each cell at the potentials that favour it least, of those that the two crystals allow. A relaxation has settled once its forces are under 0.12 eV/Å and the next step promises under 0.03 eV, or once they are under 0.35 eV/Å and two steps have gained under 0.03 eV.", "check_against_measurements": {"summary": "This method failed its comparison with measurements on such contacts. Against published hole barriers of 38 contacts on bare or terminated diamond, it was 0.62 eV off (root mean square), and 0.31 eV too high on average. The difference between two contacts or terminations was 0.66 eV off, which ties with the 0.67 eV of predicting none. Compounds and interface energies are unchecked. That comparison came before terminated faces were made to keep their order, and a rerun of most of those cases was no better. The calculated gap is 5.30 eV, against a measured 5.47 (as quoted by Baumann and Nemanich, Journal of Applied Physics 83, 2072, 1998). So these values are this method's, and aren't known to be a real contact's.", "properties": {}}, "notes": ["with one cell, the barrier is that of the arrangement found, and another search could give a different one", "the interface energy includes the added atoms' binding, against their own gas or crystal, so it can be negative", "every interface is clean and at 0 K; the search lets the outer 3 to 4 Å of each crystal mix, which for a reactive metal can take up most or all of the contact, as that may be only 11 Å thick", "the search is short and can miss the lowest arrangement, and the barriers have no image lowering or band bending", "the k-mesh is shifted to leave out the zone's centre, so states at a band's very edge aren't sampled; a negative barrier means that the Fermi level lies in the band, and its size is rough", "VASP supplied the band edges' small steps from the k-mesh to the true extrema, and the spin–orbit shift", "each face has one terminating atom for each of its outer atoms, and the search favoured arrangements that keep that layer on it under the contact"], "electron_barrier_eV": 3.74, "hole_barrier_eV": 1.56, "hse06_band_gap_eV": 5.3, "interface_energy_J_per_m2": -4.9, "interface_energy_with_no_reservoir_J_per_m2": -4.78, "values_are": "means over the cells", "cells_without_a_result": 0, "barrier_standard_error_eV": 0.55, "barrier_standard_error_is": "from the difference between a cell's two interfaces", "chemical_potentials_against_the_elements_eV": {"C": 0.0, "Ca": -0.21, "Ag": -0.34}, "cells": [{"contact_face": "(001)", "contact_strains_percent": [-5.0, -5.0], "area_angstrom2": 57.1, "formula": "C180Ag12Ca24O18", "electron_barrier_eV": 3.74, "hole_barrier_eV": 1.56, "interface_energy_J_per_m2": -4.9, "rough_electron_barriers_at_the_semiconductors_upper_and_lower_faces_from_the_field_in_its_middle_eV": [4.29, 3.19], "k_mesh": [4, 4, 1], "largest_force_eV_per_angstrom": 0.221, "relaxation_settled": true, "thickest_mixed_layer_angstrom": 0.0, "contact_atoms": 36, "contact_atoms_over_3.6_angstrom_from_the_semiconductors": 27, "structure_from_the_learned_potential": {"lattice_angstrom": [[7.553, 0.0, 0.0], [0.0, 7.553, 0.0], [-2.941, 1.512, 38.249]], "species": ["Ca", "Ag", "Ag", "Ag", "Ag", "Ca", "Ca", "Ca", "Ca", "Ca", "O", "O", "O", "O", "O", "O", "O", "O", "O", "C", "C", "C", "C", "C", "C", "C", "C", "C", "C", "C", "C", "C", "C", "C", "C", "C", "C", "C", "C", "C", "C", "C", "C", "C", "C", "C", "C", "C", "C", "C", "C", "C", "C", "C", "C", "C", "C", "C", "C", "C", "C", "C", "C", "C", "C", "C", "C", "C", "C", "C", "C", "C", "C", "C", "C", "C", "C", "C", "C", "C", "C", "C", "C", "C", "C", "C", "C", "C", "C", "C", "C", "C", "C", "C", "C", "C", "C", "C", "C", "C", "C", "C", "C", "C", "C", "C", "C", "C", "C", "C", "C", "C", "C", "C", "C", "C", "C", "C", "C", "C", "C", "C", "C", "C", "C", "C", "C", "C", "C", "C", "C", "C", "C", "C", "C", "C", "C", "C", "C", "C", "C", "C", "C", "C", "C", "C", "C", "C", "C", "C", "C", "C", "C", "C", "C", "C", "C", "C", "C", "C", "C", "C", "C", "C", "C", "C", "C", "C", "C", "C", "C", "C", "C", "C", "C", "C", "C", "C", "C", "C", "C", "C", "C", "C", "C", "C", "C", "C", "C", "C", "C", "C", "C", "C", "C", "C", "C", "C", "C", "O", "O", "O", "O", "O", "O", "O", "O", "O", "Ca", "Ca", "Ca", "Ca", "Ag", "Ag", "Ca", "Ca", "Ca", "Ca", "Ca", "Ca", "Ag", "Ag", "Ag", "Ag", "Ca", "Ca", "Ca", "Ca", "Ag", "Ag", "Ca", "Ca", "Ca", "Ca"], "cartesian_positions_angstrom": [[2.671, 1.467, -12.729], [3.573, 4.348, -12.146], [7.354, 2.443, -12.118], [5.479, 0.417, -12.16], [1.438, 6.277, -12.033], [6.306, 6.167, -9.713], [1.461, 3.898, -9.7], [4.841, 2.326, -9.672], [3.515, 6.347, -9.641], [1.209, 0.996, -9.624], [2.942, 2.498, -8.573], [4.904, 0.131, -8.478], [4.971, 4.942, -8.447], [7.49, 4.996, -8.29], [2.446, 5.039, -8.302], [7.278, 0.007, -8.281], [2.351, -0.012, -8.259], [0.542, 2.508, -8.246], [5.929, 2.536, -7.811], [3.117, 2.515, -7.195], [7.34, 2.517, -7.194], [4.577, 0.03, -7.114], [4.6, 5.009, -7.105], [7.528, 5.025, -7.067], [7.496, 0.003, -7.066], [2.955, 5.033, -7.055], [2.929, 0.002, -7.037], [4.8, 2.521, -6.885], [0.011, 6.295, -6.28], [4.948, 6.297, -6.278], [7.503, 3.762, -6.276], [2.647, 3.764, -6.283], [7.518, 1.265, -6.273], [2.647, 1.278, -6.274], [2.624, 6.29, -6.211], [4.956, 3.796, -6.152], [4.956, 1.239, -6.159], [1.298, 3.758, -5.425], [1.302, 1.289, -5.422], [6.258, 6.292, -5.382], [1.303, 6.295, -5.371], [6.262, 1.23, -5.342], [6.266, 3.796, -5.34], [3.788, 6.298, -5.265], [3.769, 3.78, -5.25], [3.769, 1.256, -5.251], [1.271, 2.521, -4.492], [1.268, 5.026, -4.482], [1.274, 7.572, -4.483], [6.286, 7.543, -4.456], [6.292, 5.038, -4.459], [6.283, 2.514, -4.456], [3.777, -0.002, -4.406], [3.773, 5.04, -4.403], [3.772, 2.519, -4.403], [0.0, 0.0, -3.561], [0.0, 2.518, -3.561], [0.0, 5.036, -3.561], [2.518, 0.0, -3.561], [2.518, 2.518, -3.561], [2.518, 5.036, -3.561], [5.036, 0.0, -3.561], [5.036, 2.518, -3.561], [5.036, 5.036, -3.561], [0.0, 1.259, -2.67], [0.0, 3.777, -2.67], [0.0, 6.294, -2.67], [2.518, 1.259, -2.67], [2.518, 3.777, -2.67], [2.518, 6.294, -2.67], [5.036, 1.259, -2.67], [5.036, 3.777, -2.67], [5.036, 6.294, -2.67], [1.259, 6.294, -1.78], [1.259, 1.259, -1.78], [1.259, 3.777, -1.78], [3.777, 6.294, -1.78], [3.777, 1.259, -1.78], [3.777, 3.777, -1.78], [6.294, 6.294, -1.78], [6.294, 1.259, -1.78], [6.294, 3.777, -1.78], [1.259, 7.553, -0.89], [1.259, 2.518, -0.89], [1.259, 5.036, -0.89], [3.777, 7.553, -0.89], [3.777, 2.518, -0.89], [3.777, 5.036, -0.89], [6.294, 7.553, -0.89], [6.294, 2.518, -0.89], [6.294, 5.036, -0.89], [2.518, 5.036, 0.0], [2.518, 0.0, 0.0], [2.518, 2.518, 0.0], [5.036, 5.036, 0.0], [5.036, 0.0, 0.0], [5.036, 2.518, 0.0], [7.553, 5.036, 0.0], [7.553, 0.0, 0.0], [7.553, 2.518, 0.0], [2.518, 6.294, 0.89], [2.518, 1.259, 0.89], [2.518, 3.777, 0.89], [5.036, 6.294, 0.89], [5.036, 1.259, 0.89], [5.036, 3.777, 0.89], [7.553, 6.294, 0.89], [7.553, 1.259, 0.89], [7.553, 3.777, 0.89], [3.777, 3.777, 1.78], [3.777, 6.294, 1.78], [3.777, 1.259, 1.78], [6.294, 3.777, 1.78], [6.294, 6.294, 1.78], [6.294, 1.259, 1.78], [1.259, 3.777, 1.78], [1.259, 6.294, 1.78], [1.259, 1.259, 1.78], [3.777, 5.036, 2.67], [3.777, 7.553, 2.67], [3.777, 2.518, 2.67], [6.294, 5.036, 2.67], [6.294, 7.553, 2.67], [6.294, 2.518, 2.67], [1.259, 5.036, 2.67], [1.259, 7.553, 2.67], [1.259, 2.518, 2.67], [5.036, 2.518, 3.561], [5.036, 5.036, 3.561], [5.036, 0.0, 3.561], [7.553, 2.518, 3.561], [7.553, 5.036, 3.561], [7.553, 0.0, 3.561], [2.518, 2.518, 3.561], [2.518, 5.036, 3.561], [2.518, 0.0, 3.561], [5.034, 1.259, 4.446], [5.031, 3.779, 4.448], [5.033, 6.291, 4.447], [2.522, 3.777, 4.449], [7.55, 6.294, 4.448], [7.546, 3.778, 4.451], [2.524, 1.258, 4.448], [2.521, 6.294, 4.449], [7.55, 1.257, 4.45], [1.261, 3.783, 5.323], [1.258, 6.299, 5.322], [1.266, 1.264, 5.319], [6.268, 1.264, 5.343], [6.268, 3.779, 5.344], [6.275, 6.297, 5.344], [3.796, 6.298, 5.35], [3.799, 1.256, 5.351], [3.795, 3.782, 5.354], [1.259, 2.519, 6.196], [1.264, 7.558, 6.199], [1.259, 5.044, 6.2], [6.267, 2.518, 6.233], [6.268, 5.035, 6.237], [6.268, 0.009, 6.237], [3.793, 2.516, 6.244], [3.798, 7.547, 6.246], [3.797, 5.049, 6.25], [-0.015, 2.521, 7.048], [7.535, 0.017, 7.065], [7.536, 5.032, 7.061], [2.527, 2.518, 7.082], [2.526, 7.549, 7.08], [2.527, 5.052, 7.086], [5.036, 2.518, 7.206], [5.042, 5.045, 7.215], [5.044, 7.552, 7.215], [7.531, 6.308, 7.907], [7.549, 1.301, 7.932], [0.003, 3.744, 7.92], [2.514, 1.238, 7.947], [2.515, 3.8, 7.94], [2.516, 6.303, 7.976], [5.031, 3.793, 8.134], [5.03, 1.248, 8.148], [5.067, 6.296, 8.178], [1.252, 1.274, 8.75], [1.205, 6.303, 8.719], [1.256, 3.765, 8.744], [6.435, 3.796, 8.95], [3.65, 3.775, 8.982], [6.426, 1.265, 8.976], [3.65, 1.259, 8.994], [3.686, 6.294, 9.0], [6.478, 6.306, 9.04], [1.036, 0.01, 9.545], [1.034, 5.035, 9.509], [1.532, 2.512, 9.64], [6.309, 2.555, 9.741], [3.572, 5.018, 9.878], [7.009, 5.014, 9.866], [3.175, 2.515, 9.828], [6.937, 0.036, 9.871], [3.567, 7.552, 9.891], [2.034, 7.56, 10.534], [5.828, 2.619, 10.845], [2.006, 5.065, 10.482], [0.887, 2.494, 10.837], [4.291, 7.564, 10.962], [4.202, 4.933, 10.976], [6.946, 4.936, 11.203], [3.337, 2.499, 11.199], [6.759, 0.112, 11.249], [1.037, 0.784, 12.292], [1.924, 3.944, 12.271], [5.494, 6.035, 12.241], [4.858, 1.588, 12.406], [7.292, 2.914, 14.724], [3.462, 6.863, 14.601], [1.026, 5.509, 15.869], [4.752, 4.342, 15.867], [2.214, 1.697, 15.941], [5.926, 0.503, 15.966], [3.476, 6.785, 18.373], [7.252, 3.018, 18.132], [6.298, 5.823, 18.255], [4.428, 2.077, 18.276], [0.654, 0.182, 18.262], [2.517, 3.982, 18.254], [6.012, 0.585, 20.601], [2.125, 1.776, 20.603], [4.835, 4.265, 20.635], [0.937, 5.437, 20.622], [3.474, 6.79, 21.962], [7.261, 3.014, 22.384], [1.091, 0.36, 23.827], [4.607, 1.613, 23.808], [2.328, 4.444, 23.871], [5.806, 5.657, 23.929]]}, "structure_relaxed_in_r2scan": {"lattice_angstrom": [[7.553, 0.0, 0.0], [0.0, 7.553, 0.0], [-2.9, 1.568, 38.502]], "species": ["Ca", "Ag", "Ag", "Ag", "Ag", "Ca", "Ca", "Ca", "Ca", "Ca", "O", "O", "O", "O", "O", "O", "O", "O", "O", "C", "C", "C", "C", "C", "C", "C", "C", "C", "C", "C", "C", "C", "C", "C", "C", "C", "C", "C", "C", "C", "C", "C", "C", "C", "C", "C", "C", "C", "C", "C", "C", "C", "C", "C", "C", "C", "C", "C", "C", "C", "C", "C", "C", "C", "C", "C", "C", "C", "C", "C", "C", "C", "C", "C", "C", "C", "C", "C", "C", "C", "C", "C", "C", "C", "C", "C", "C", "C", "C", "C", "C", "C", "C", "C", "C", "C", "C", "C", "C", "C", "C", "C", "C", "C", "C", "C", "C", "C", "C", "C", "C", "C", "C", "C", "C", "C", "C", "C", "C", "C", "C", "C", "C", "C", "C", "C", "C", "C", "C", "C", "C", "C", "C", "C", "C", "C", "C", "C", "C", "C", "C", "C", "C", "C", "C", "C", "C", "C", "C", "C", "C", "C", "C", "C", "C", "C", "C", "C", "C", "C", "C", "C", "C", "C", "C", "C", "C", "C", "C", "C", "C", "C", "C", "C", "C", "C", "C", "C", "C", "C", "C", "C", "C", "C", "C", "C", "C", "C", "C", "C", "C", "C", "C", "C", "C", "C", "C", "C", "C", "O", "O", "O", "O", "O", "O", "O", "O", "O", "Ca", "Ca", "Ca", "Ca", "Ag", "Ag", "Ca", "Ca", "Ca", "Ca", "Ca", "Ca", "Ag", "Ag", "Ag", "Ag", "Ca", "Ca", "Ca", "Ca", "Ag", "Ag", "Ca", "Ca", "Ca", "Ca"], "cartesian_positions_angstrom": [[2.572, 1.398, -12.757], [3.386, 4.282, -12.22], [7.285, 2.347, -12.142], [5.346, 0.435, -12.212], [1.37, 6.234, -12.034], [6.311, 6.223, -9.753], [1.403, 3.926, -9.701], [4.821, 2.369, -9.688], [3.49, 6.323, -9.673], [1.25, 1.022, -9.625], [2.93, 2.499, -8.564], [4.911, 0.118, -8.466], [4.957, 4.948, -8.455], [7.444, 5.013, -8.307], [2.43, 5.039, -8.299], [7.304, 0.015, -8.289], [2.375, -0.018, -8.266], [0.527, 2.519, -8.257], [5.92, 2.527, -7.816], [3.118, 2.511, -7.2], [7.34, 2.519, -7.195], [4.597, 0.027, -7.118], [4.611, 5.014, -7.118], [7.514, 5.024, -7.083], [7.489, 0.005, -7.075], [2.937, 5.033, -7.06], [2.927, -0.003, -7.042], [4.81, 2.52, -6.894], [0.005, 6.292, -6.281], [4.961, 6.294, -6.28], [7.508, 3.766, -6.285], [2.641, 3.759, -6.283], [7.508, 1.266, -6.285], [2.637, 1.273, -6.273], [2.616, 6.291, -6.213], [4.969, 3.795, -6.161], [4.966, 1.243, -6.162], [1.291, 3.753, -5.422], [1.285, 1.281, -5.422], [6.263, 6.296, -5.381], [1.298, 6.292, -5.381], [6.27, 1.24, -5.342], [6.273, 3.799, -5.342], [3.788, 6.295, -5.271], [3.774, 3.778, -5.256], [3.772, 1.257, -5.254], [1.267, 2.516, -4.494], [1.269, 5.027, -4.491], [1.269, 7.559, -4.49], [6.289, 7.548, -4.462], [6.289, 5.044, -4.462], [6.288, 2.519, -4.457], [3.776, -0.002, -4.408], [3.776, 5.038, -4.41], [3.773, 2.517, -4.404], [0.0, 0.0, -3.561], [0.0, 2.518, -3.561], [0.0, 5.036, -3.561], [2.518, 0.0, -3.561], [2.518, 2.518, -3.561], [2.518, 5.036, -3.561], [5.036, 0.0, -3.561], [5.036, 2.518, -3.561], [5.036, 5.036, -3.561], [0.0, 1.259, -2.67], [0.0, 3.777, -2.67], [0.0, 6.294, -2.67], [2.518, 1.259, -2.67], [2.518, 3.777, -2.67], [2.518, 6.294, -2.67], [5.036, 1.259, -2.67], [5.036, 3.777, -2.67], [5.036, 6.294, -2.67], [1.259, 6.294, -1.78], [1.259, 1.259, -1.78], [1.259, 3.777, -1.78], [3.777, 6.294, -1.78], [3.777, 1.259, -1.78], [3.777, 3.777, -1.78], [6.294, 6.294, -1.78], [6.294, 1.259, -1.78], [6.294, 3.777, -1.78], [1.259, 7.553, -0.89], [1.259, 2.518, -0.89], [1.259, 5.036, -0.89], [3.777, 7.553, -0.89], [3.777, 2.518, -0.89], [3.777, 5.036, -0.89], [6.294, 7.553, -0.89], [6.294, 2.518, -0.89], [6.294, 5.036, -0.89], [2.518, 5.036, 0.0], [2.518, 0.0, 0.0], [2.518, 2.518, 0.0], [5.036, 5.036, 0.0], [5.036, 0.0, 0.0], [5.036, 2.518, 0.0], [7.553, 5.036, 0.0], [7.553, 0.0, 0.0], [7.553, 2.518, 0.0], [2.518, 6.294, 0.89], [2.518, 1.259, 0.89], [2.518, 3.777, 0.89], [5.036, 6.294, 0.89], [5.036, 1.259, 0.89], [5.036, 3.777, 0.89], [7.553, 6.294, 0.89], [7.553, 1.259, 0.89], [7.553, 3.777, 0.89], [3.777, 3.777, 1.78], [3.777, 6.294, 1.78], [3.777, 1.259, 1.78], [6.294, 3.777, 1.78], [6.294, 6.294, 1.78], [6.294, 1.259, 1.78], [1.259, 3.777, 1.78], [1.259, 6.294, 1.78], [1.259, 1.259, 1.78], [3.777, 5.036, 2.67], [3.777, 7.553, 2.67], [3.777, 2.518, 2.67], [6.294, 5.036, 2.67], [6.294, 7.553, 2.67], [6.294, 2.518, 2.67], [1.259, 5.036, 2.67], [1.259, 7.553, 2.67], [1.259, 2.518, 2.67], [5.036, 2.518, 3.561], [5.036, 5.036, 3.561], [5.036, 0.0, 3.561], [7.553, 2.518, 3.561], [7.553, 5.036, 3.561], [7.553, 0.0, 3.561], [2.518, 2.518, 3.561], [2.518, 5.036, 3.561], [2.518, 0.0, 3.561], [5.032, 1.258, 4.447], [5.035, 3.777, 4.445], [5.034, 6.296, 4.45], [2.526, 3.778, 4.451], [7.547, 6.295, 4.451], [7.546, 3.777, 4.451], [2.526, 1.258, 4.45], [2.523, 6.294, 4.452], [7.547, 1.258, 4.449], [1.263, 3.776, 5.319], [1.258, 6.296, 5.324], [1.263, 1.258, 5.319], [6.269, 1.257, 5.343], [6.268, 3.771, 5.345], [6.273, 6.293, 5.351], [3.797, 6.289, 5.352], [3.798, 1.255, 5.354], [3.801, 3.776, 5.35], [1.264, 2.515, 6.195], [1.26, 7.555, 6.201], [1.262, 5.036, 6.198], [6.274, 2.512, 6.237], [6.271, 5.028, 6.244], [6.271, 0.006, 6.246], [3.796, 2.516, 6.251], [3.798, 7.543, 6.251], [3.796, 5.038, 6.251], [-0.014, 2.519, 7.059], [7.534, 0.008, 7.071], [7.539, 5.026, 7.065], [2.533, 2.511, 7.084], [2.535, 7.541, 7.085], [2.532, 5.041, 7.084], [5.042, 2.517, 7.218], [5.038, 5.04, 7.224], [5.038, 7.544, 7.23], [7.542, 6.295, 7.915], [7.555, 1.294, 7.935], [0.008, 3.743, 7.929], [2.517, 1.229, 7.949], [2.52, 3.79, 7.94], [2.522, 6.293, 7.974], [5.025, 3.788, 8.149], [5.028, 1.247, 8.159], [5.06, 6.291, 8.192], [1.256, 1.261, 8.753], [1.223, 6.294, 8.723], [1.262, 3.761, 8.746], [6.439, 3.792, 8.971], [3.645, 3.761, 8.994], [6.426, 1.257, 8.992], [3.647, 1.257, 9.015], [3.686, 6.294, 9.012], [6.481, 6.3, 9.061], [1.052, -0.002, 9.545], [1.059, 5.031, 9.521], [1.519, 2.505, 9.623], [6.322, 2.543, 9.757], [3.587, 5.009, 9.872], [7.026, 5.008, 9.877], [3.142, 2.515, 9.859], [6.955, 0.031, 9.883], [3.553, 7.553, 9.908], [2.061, 7.545, 10.532], [5.784, 2.605, 10.842], [2.045, 5.047, 10.507], [0.816, 2.476, 10.795], [4.278, 7.581, 10.987], [4.298, 4.929, 10.923], [6.999, 4.921, 11.238], [3.246, 2.53, 11.231], [6.792, 0.103, 11.257], [1.073, 0.808, 12.269], [1.408, 4.037, 12.244], [5.479, 6.065, 12.197], [4.768, 1.656, 12.403], [7.221, 2.923, 14.867], [3.382, 6.864, 14.682], [0.965, 5.503, 16.026], [4.686, 4.366, 15.983], [2.136, 1.679, 16.076], [5.841, 0.508, 16.085], [3.407, 6.785, 18.552], [7.188, 3.025, 18.297], [6.233, 5.834, 18.429], [4.367, 2.07, 18.443], [0.586, 0.187, 18.435], [2.466, 3.975, 18.439], [5.962, 0.59, 20.785], [2.07, 1.777, 20.786], [4.782, 4.267, 20.812], [0.89, 5.426, 20.809], [3.418, 6.783, 22.138], [7.2, 3.018, 22.584], [1.043, 0.36, 24.05], [4.541, 1.612, 24.029], [2.266, 4.453, 24.104], [5.749, 5.658, 24.121]]}}], "notes_on_the_results": {"notes": ["the search could add or remove atoms at the chemical potentials given, as if from a reservoir, and the interface energy includes what that gained; had the two crystals been their only source, with pure elements left over, the same cells would give −4.78 J/m², or less if those elements reacted in turn"]}, "run_times": ["structure search with the learned potential PET-MAD (234 atoms): 1,534 s on 16 vCPUs (AMD EPYC).", "r²SCAN relaxation in our DFT code (234 atoms): 1,103 s on 16 vCPUs (Intel Xeon).", "r²SCAN single point in our DFT code (234 atoms): 1,006 s on 16 vCPUs (Intel Xeon)."]}